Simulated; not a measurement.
{"material": "amorphous Ta₀.₈Ca₀.₂O₂.₂ on GaN", "family": "amorphous insulators on GaN and silicon carbide", "design": {"channel": "GaN", "host": "Ta", "guest": "Ca", "share": 0.2, "nitrogen": 0}, "what": "one cell of amorphous Ta₀.₈Ca₀.₂O₂.₂", "formula": "Ca6Ta24O66", "method": "Quenched from the melt with the learned potential PET-MAD, which also gave the vibrations, and relaxed with its cell in r²SCAN (our DFT code). The gap with vibrations is from one snapshot, so its difference from the gap at rest is noisy. A gap is at Γ. It passes over one filled level for every 20 anions, and up to as many empty ones that are spread over fewer than ten atoms. The optical permittivity is from r²SCAN in VASP.", "check_against_measurements": {"summary": "Barriers for holes were compared with 18 photoemission values from three groups, mostly of simple oxides on GaN. A change of insulator within one group's values was 0.63 eV off, against 1.03 eV for predicting no change, but among the metal oxides alone it was hardly better than predicting no change. Barriers for electrons failed the same check (1.6 eV off, no better than no change), and oxynitrides, the interface's own dipole and the other properties are unchecked.", "properties": {"barrier for holes": {"bar": "missed, with an error in a change of 0.63 eV, where 0.5 was allowed and predicting no change gives 1.03", "least_change_taken_as_resolved": "0.65 eV"}}, "failed": {"barrier for electrons": "an error in a change of 1.63 eV, against a bar of 0.50 and 1.60 for predicting no change"}}, "known_limit": "Against 12 measured cases on GaN and SiC, ten of this method's conduction edges were within about 0.8 eV, as often high as low. MgO's was about 3 eV too low, and that of an oxide of Al and Ti 1.5 eV too high. So a change in the barrier for electrons between insulators was no better than predicting none.", "caveats": ["By our own rule, a cell is partly crystallised if its cations' strongest Bragg peak is over half a perfect crystal's. Glassy ones have 0.15 to 0.4 of it, and some lie between.", "The hybrid's gaps of these glasses can miss those of real films by about 2 eV either way. Silica's is 9.9 eV against a measured 8.9 (Afanas'ev and Stesmans, 2000), and MgO's barriers on GaN are 2.3 eV for holes and 0.1 for electrons, against a measured 1.2 and 2.8 (Supardan and colleagues, 2019)."], "quench_ps": 13.8, "partly_crystallised": false, "density_g_cm3": 6.699, "optical_permittivity_zz": 3.851, "gap_ev": {"r2scan": 4.043, "hse06": 5.116, "dielectric_dependent_pbe0": 5.974, "dielectric_dependent_pbe0_with_vibrations": 5.704}, "cations": {"Ca": {"anions_around": 6.167, "median_bond_angstrom": 2.382}, "Ta": {"anions_around": 5.708, "median_bond_angstrom": 1.968}}, "largest_force_left_ev_angstrom": 0.051, "structure_from_learned_potential": {"lattice_angstrom": [[11.176, 0.0, 0.0], [0.0, 11.176, 0.0], [0.0, 0.0, 11.176]], "sites_fractional": [["Ca", 0.4978, 0.477, 0.0328], ["O", 0.0653, 0.5094, 0.9463], ["O", 0.2877, 0.8618, 0.0722], ["O", 0.1692, 0.3346, 0.662], ["Ta", 0.317, 0.2543, 0.3014], ["Ta", 0.4827, 0.2174, 0.521], ["Ta", 0.7899, 0.6575, 0.4538], ["Ta", 0.5129, 0.5259, 0.6566], ["O", 0.8721, 0.5609, 0.5916], ["O", 0.2932, 0.0982, 0.2513], ["O", 0.2237, 0.6958, 0.8945], ["Ta", 0.0892, 0.8837, 0.1229], ["O", 0.8442, 0.0247, 0.9203], ["O", 0.3526, 0.8906, 0.7344], ["O", 0.3698, 0.0567, 0.927], ["Ta", 0.5732, 0.2015, 0.9936], ["Ta", 0.34, 0.0267, 0.0972], ["O", 0.1419, 0.8725, 0.2896], ["Ca", 0.0318, 0.0883, 0.9235], ["O", 0.8089, 0.0117, 0.6706], ["O", 0.2858, 0.9645, 0.4855], ["O", 0.0466, 0.857, 0.9458], ["O", 0.598, 0.9512, 0.6801], ["O", 0.3093, 0.236, 0.4879], ["O", 0.3986, 0.5171, 0.7738], ["Ca", 0.3018, 0.7019, 0.7008], ["O", 0.6644, 0.4505, 0.7008], ["O", 0.6643, 0.549, 0.4937], ["Ta", 0.0423, 0.6206, 0.5738], ["Ta", 0.1595, 0.404, 0.0519], ["Ca", 0.8227, 0.0598, 0.2596], ["O", 0.3311, 0.6609, 0.232], ["O", 0.8911, 0.2463, 0.2335], ["O", 0.5489, 0.0606, 0.4875], ["Ta", 0.0544, 0.687, 0.9145], ["Ta", 0.4332, 0.5847, 0.3442], ["O", 0.7216, 0.1557, 0.1011], ["Ta", 0.814, 0.3009, 0.0863], ["O", 0.6615, 0.3495, 0.0173], ["O", 0.7561, 0.8001, 0.8474], ["Ta", 0.7806, 0.6285, 0.1118], ["O", 0.1599, 0.0386, 0.0781], ["O", 0.8422, 0.4244, 0.4039], ["O", 0.7972, 0.0817, 0.4686], ["O", 0.457, 0.6914, 0.9964], ["O", 0.4723, 0.1442, 0.113], ["Ta", 0.5892, 0.8413, 0.2381], ["O", 0.9172, 0.2753, 0.9641], ["O", 0.6457, 0.2847, 0.5228], ["O", 0.4613, 0.3045, 0.9303], ["O", 0.2046, 0.5535, 0.5927], ["O", 0.0504, 0.4056, 0.1831], ["Ta", 0.9823, 0.3492, 0.3406], ["O", 0.4799, 0.2527, 0.3498], ["Ta", 0.6853, 0.9711, 0.5272], ["Ta", 0.4533, 0.0031, 0.7809], ["O", 0.4652, 0.9292, 0.1804], ["O", 0.145, 0.7665, 0.5659], ["O", 0.6719, 0.7806, 0.1029], ["O", 0.8674, 0.2977, 0.6426], ["O", 0.7766, 0.6722, 0.2838], ["O", 0.9059, 0.6755, 0.0225], ["O", 0.1578, 0.309, 0.3607], ["O", 0.2893, 0.5166, 0.0348], ["O", 0.531, 0.7351, 0.3473], ["Ta", 0.9336, 0.127, 0.5899], ["O", 0.6717, 0.592, 0.9815], ["Ta", 0.7319, 0.9682, 0.8244], ["Ca", 0.3324, 0.3101, 0.7826], ["Ta", 0.2973, 0.6887, 0.062], ["O", 0.1634, 0.2867, 0.9348], ["Ta", 0.148, 0.8991, 0.4578], ["O", 0.0274, 0.0017, 0.519], ["O", 0.5288, 0.5095, 0.2392], ["O", 0.8136, 0.4677, 0.1419], ["Ta", 0.7576, 0.4013, 0.5654], ["O", 0.4467, 0.3722, 0.6035], ["O", 0.4318, 0.1429, 0.6827], ["Ta", 0.2117, 0.3951, 0.5145], ["O", 0.6817, 0.9368, 0.3358], ["O", 0.0573, 0.471, 0.4646], ["O", 0.1216, 0.7052, 0.099], ["O", 0.0179, 0.1421, 0.7304], ["O", 0.4393, 0.6128, 0.5297], ["O", 0.5575, 0.6798, 0.7519], ["Ca", 0.011, 0.3495, 0.7942], ["O", 0.2876, 0.3296, 0.1555], ["O", 0.5619, 0.902, 0.8991], ["Ta", 0.6043, 0.7329, 0.8994], ["O", 0.3315, 0.453, 0.391], ["O", 0.7335, 0.801, 0.5176], ["O", 0.9805, 0.2245, 0.4552], ["O", 0.9613, 0.7026, 0.4466], ["O", 0.9414, 0.9328, 0.1635], ["O", 0.0264, 0.6556, 0.7469], ["O", 0.62, 0.1098, 0.8579]]}, "structure_after_r2scan": {"lattice_angstrom": [[11.426, 0.056, 0.334], [0.056, 11.563, -0.099], [0.334, -0.099, 10.591]], "sites_fractional": [["Ca", 0.4973, 0.4858, 0.9933], ["O", 0.0725, 0.5113, 0.9513], ["O", 0.2846, 0.8603, 0.083], ["O", 0.1781, 0.3397, 0.6637], ["Ta", 0.3341, 0.2481, 0.2883], ["Ta", 0.5005, 0.225, 0.5126], ["Ta", 0.7927, 0.6568, 0.4636], ["Ta", 0.5192, 0.5226, 0.656], ["O", 0.8717, 0.5575, 0.6003], ["O", 0.2756, 0.0974, 0.2625], ["O", 0.2236, 0.6929, 0.8863], ["Ta", 0.0912, 0.886, 0.1173], ["O", 0.8217, 0.0213, 0.9481], ["O", 0.3603, 0.8902, 0.7337], ["O", 0.3765, 0.0613, 0.9321], ["Ta", 0.5584, 0.2094, 0.0043], ["Ta", 0.3324, 0.0237, 0.1039], ["O", 0.1243, 0.8704, 0.2942], ["Ca", 0.0058, 0.0872, 0.9468], ["O", 0.8059, 0.0205, 0.6781], ["O", 0.2971, 0.9304, 0.4769], ["O", 0.0454, 0.8474, 0.9422], ["O", 0.6029, 0.9521, 0.6774], ["O", 0.3259, 0.2425, 0.4822], ["O", 0.409, 0.5237, 0.7868], ["Ca", 0.3057, 0.7065, 0.6804], ["O", 0.6597, 0.4476, 0.7171], ["O", 0.6709, 0.5494, 0.5067], ["Ta", 0.0408, 0.6118, 0.5685], ["Ta", 0.1688, 0.4095, 0.0531], ["Ca", 0.8105, 0.0644, 0.2449], ["O", 0.3214, 0.6602, 0.2366], ["O", 0.888, 0.2482, 0.2303], ["O", 0.5794, 0.0763, 0.4818], ["Ta", 0.0552, 0.6797, 0.9206], ["Ta", 0.431, 0.5869, 0.3353], ["O", 0.6954, 0.171, 0.1193], ["Ta", 0.7954, 0.3052, 0.0929], ["O", 0.6486, 0.3501, 0.0152], ["O", 0.7531, 0.8079, 0.841], ["Ta", 0.7667, 0.6225, 0.1098], ["O", 0.1641, 0.0329, 0.0666], ["O", 0.85, 0.4161, 0.407], ["O", 0.8221, 0.0644, 0.4592], ["O", 0.4532, 0.6983, 0.9891], ["O", 0.442, 0.1635, 0.1312], ["Ta", 0.5771, 0.846, 0.2392], ["O", 0.9004, 0.2714, 0.9636], ["O", 0.6584, 0.2912, 0.5199], ["O", 0.4557, 0.3043, 0.9273], ["O", 0.2044, 0.5553, 0.5773], ["O", 0.0526, 0.4074, 0.1877], ["Ta", 0.9879, 0.3388, 0.3433], ["O", 0.497, 0.2556, 0.3371], ["Ta", 0.6992, 0.9714, 0.5205], ["Ta", 0.4567, 0.0014, 0.7754], ["O", 0.4662, 0.9419, 0.177], ["O", 0.1347, 0.7589, 0.5642], ["O", 0.6613, 0.7744, 0.1018], ["O", 0.8658, 0.2962, 0.6523], ["O", 0.7681, 0.6681, 0.2882], ["O", 0.8994, 0.6713, 0.0268], ["O", 0.1674, 0.3037, 0.3591], ["O", 0.2916, 0.5232, 0.0333], ["O", 0.5106, 0.7436, 0.3481], ["Ta", 0.9371, 0.1241, 0.5983], ["O", 0.6714, 0.597, 0.9658], ["Ta", 0.7233, 0.9709, 0.8364], ["Ca", 0.3309, 0.2928, 0.7783], ["Ta", 0.2939, 0.69, 0.0569], ["O", 0.1638, 0.2924, 0.9341], ["Ta", 0.1507, 0.8937, 0.4654], ["O", 0.0443, 0.0048, 0.5428], ["O", 0.5376, 0.5329, 0.2159], ["O", 0.8036, 0.4677, 0.1369], ["Ta", 0.7645, 0.4004, 0.5778], ["O", 0.459, 0.3702, 0.6077], ["O", 0.436, 0.1373, 0.6756], ["Ta", 0.2179, 0.3958, 0.5055], ["O", 0.683, 0.928, 0.332], ["O", 0.0567, 0.4575, 0.4709], ["O", 0.1195, 0.7088, 0.1032], ["O", 0.0108, 0.1474, 0.746], ["O", 0.4406, 0.6038, 0.5266], ["O", 0.5676, 0.6793, 0.7393], ["Ca", 0.0144, 0.3462, 0.7987], ["O", 0.289, 0.3347, 0.1511], ["O", 0.5585, 0.9024, 0.9024], ["Ta", 0.6053, 0.7369, 0.8926], ["O", 0.3443, 0.4474, 0.3783], ["O", 0.7443, 0.8027, 0.5233], ["O", 0.9884, 0.2151, 0.4574], ["O", 0.9614, 0.6852, 0.4369], ["O", 0.9531, 0.9617, 0.1522], ["O", 0.0222, 0.6466, 0.7494], ["O", 0.6111, 0.1093, 0.8684]]}, "run_times": ["r²SCAN and HSE06 on the channel's crystal in our DFT code (4 atoms): 11 s on 16 vCPUs (Intel Xeon).", "melt, quench and vibrations of the glass with PET-MAD, 6 runs (96 atoms): 1,748 to 2,634 s each on 4 vCPUs (AMD EPYC).", "r²SCAN relaxation of the glass in our DFT code, 6 runs (96 atoms): 156 to 643 s each on 16 vCPUs (AMD EPYC, Intel Xeon).", "levels of the glass in our DFT code, once with HSE06 and twice with dielectric-dependent PBE0, 6 runs (96 atoms): 288 to 598 s each on 16 vCPUs (Intel Xeon).", "melt and quench of the insulator on the channel with PET-MAD, 10 runs (289 atoms): 1,158 to 1,967 s each on 16 vCPUs (AMD EPYC, Intel Xeon).", "r²SCAN relaxation of the stack in our DFT code, 10 runs (379 atoms): 460 to 1,231 s each on 16 vCPUs (AMD EPYC, Intel Xeon)."]}